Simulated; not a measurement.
{"series": "Permittivity and gap: anatase TiO₂ with n times 2 In for Ti and 1 O vacancy, in the lowest arrangement found, stress-free", "what_changes": "the share", "about": "These values are gathered from the members' own records, and the series may have further members that aren't given here. A pair of members is compared in the methods that have both. The methods disagree on it if two put it in opposite orders, each by more than any stated margin, and it's otherwise too close to tell if one is within that margin. Signs are counted likewise. A percentage is null where the mean size is within the margin. Agreement between methods doesn't show that they're right.", "quantities": [{"quantity": "1000 over the mean static permittivity", "methods_and_checks": [{"for": ["n = 0"], "about": "DFT in VASP at 0 K, in small ordered cells, from structures that the learned potential PET-MAD proposed. Each functional has its own relaxations. A ferroelectric cell's permittivity is that of one frozen domain. So a dopant or strain that makes it more polar can lower it here, and yet raise it at room temperature, by bringing the Curie point nearer. No such permittivity has a check against measurements. Of the checks against measurements that bear on such cells, r²SCAN+rVV10 passed 1 and missed 2, as the members' records say."}, {"for": ["n = 1 in 24 formula units, Ti₂₂In₂O₄₇", "n = 1 in 16 formula units, Ti₁₄In₂O₃₁", "n = 1 in 12 formula units, Ti₁₀In₂O₂₃", "n = 1 in 8 formula units, Ti₆In₂O₁₅", "n = 2 in 8 formula units, Ti₄In₄O₁₄"], "about": "DFT in VASP at 0 K, in small ordered cells, from structures that the learned potential PET-MAD proposed. Each functional has its own relaxations. A ferroelectric cell's permittivity is that of one frozen domain. So a dopant or strain that makes it more polar can lower it here, and yet raise it at room temperature, by bringing the Curie point nearer. No such permittivity has a check against measurements. Of the checks against measurements that bear on such cells, r²SCAN+rVV10 passed 1 and missed 3, as the members' records say. It missed the check of changes with doping and alloying. A doped cell is one arrangement in one shape of cell, either of which can decide the sign of a change."}], "members": [{"member": "n = 0", "r²SCAN+rVV10": 21.0, "PBEsol": 19.3, "LDA": 22.4}, {"member": "n = 1 in 24 formula units, Ti₂₂In₂O₄₇", "note": "By formal charges, its ions' shifts give a polarisation in µC/cm² of 2.6 in r²SCAN+rVV10, 2.7 in PBEsol and 2.7 in the LDA.", "r²SCAN+rVV10": 23.1, "PBEsol": 21.1, "LDA": 25.5}, {"member": "n = 1 in 16 formula units, Ti₁₄In₂O₃₁", "note": "By formal charges, its ions' shifts give a polarisation in µC/cm² of 4.2 in r²SCAN+rVV10, 4.5 in PBEsol and 4.3 in the LDA.", "r²SCAN+rVV10": 22.5, "PBEsol": 20.4, "LDA": 26.2}, {"member": "n = 1 in 12 formula units, Ti₁₀In₂O₂₃", "note": "By formal charges, its ions' shifts give a polarisation in µC/cm² of 5.9 in r²SCAN+rVV10, 2.9 in PBEsol and 6.1 in the LDA. The anatase cell ends in another form in PBEsol than in r²SCAN+rVV10 and the LDA, so their values are for different structures, in which some distances differ by about 1.6 Å or more, even at one volume. Its own record lists a doubt.", "r²SCAN+rVV10": 29.7, "PBEsol": 28.8, "LDA": 32.9}, {"member": "n = 1 in 8 formula units, Ti₆In₂O₁₅", "note": "The anatase cell is at the edge of what counts as that phase, since in the LDA its bonds or its shape have changed by more than the search itself allowed. The anatase cell ends in another form in PBEsol than in r²SCAN+rVV10 and the LDA, so their values are for different structures, in which some distances differ by about 1.8 Å or more, even at one volume. Its own record lists a doubt.", "r²SCAN+rVV10": 21.0, "PBEsol": 47.6, "LDA": 19.8}, {"member": "n = 2 in 8 formula units, Ti₄In₄O₁₄", "note": "As the cell repeats, its added In atoms form endless rows of sites under 4 Å apart. Its own record lists a doubt.", "r²SCAN+rVV10": 73.2, "PBEsol": 71.2, "LDA": 74.2}], "agreement": {"margin": 0.7, "all methods": {"on_each_member's_sign": {"agree": 6, "disagree": 0}, "on_each_pair's_order": {"agree": 10, "disagree": 4, "too_close_to_tell": 1}}, "PBEsol against r²SCAN+rVV10": {"on_each_member's_sign": {"agree": 6, "disagree": 0}, "on_each_pair's_order": {"agree": 10, "disagree": 3, "too_close_to_tell": 2}, "mean_difference": 2.98, "mean_absolute_difference_as_percent_of_the_mean_size": 18.5, "mean_absolute_difference_in_changes_between_members_as_percent_of_their_mean_size": 51.1}, "LDA against r²SCAN+rVV10": {"on_each_member's_sign": {"agree": 6, "disagree": 0}, "on_each_pair's_order": {"agree": 13, "disagree": 0, "too_close_to_tell": 2}, "mean_difference": 1.75, "mean_absolute_difference_as_percent_of_the_mean_size": 6.8, "mean_absolute_difference_in_changes_between_members_as_percent_of_their_mean_size": 11.2}}}, {"quantity": "the permittivity between fields of ±1 MV/cm along the most polarisable axis", "methods_and_checks": [{"for": ["n = 0"], "about": "DFT in VASP at 0 K, in small ordered cells, from structures that the learned potential PET-MAD proposed. Each functional has its own relaxations. Of the checks against measurements that bear on such cells, r²SCAN+rVV10 passed none and missed 1, as the members' records say."}, {"for": ["n = 1 in 24 formula units, Ti₂₂In₂O₄₇", "n = 1 in 16 formula units, Ti₁₄In₂O₃₁", "n = 1 in 12 formula units, Ti₁₀In₂O₂₃", "n = 1 in 8 formula units, Ti₆In₂O₁₅", "n = 2 in 8 formula units, Ti₄In₄O₁₄"], "about": "DFT in VASP at 0 K, in small ordered cells, from structures that the learned potential PET-MAD proposed. Each functional has its own relaxations. Of the checks against measurements that bear on such cells, r²SCAN+rVV10 passed none and missed 1, as the members' records say. A doped cell is one arrangement in one shape of cell, either of which can decide the sign of a change."}], "members": [{"member": "n = 0", "r²SCAN+rVV10": 57.3, "PBEsol": 62.6, "LDA": 53.1}, {"member": "n = 1 in 24 formula units, Ti₂₂In₂O₄₇", "r²SCAN+rVV10": 56.7, "PBEsol": 62.0, "LDA": 49.7}, {"member": "n = 1 in 16 formula units, Ti₁₄In₂O₃₁", "r²SCAN+rVV10": 62.7, "PBEsol": 67.3, "LDA": 52.1}, {"member": "n = 1 in 12 formula units, Ti₁₀In₂O₂₃", "note": "The anatase cell ends in another form in PBEsol than in r²SCAN+rVV10 and the LDA, so their values are for different structures, in which some distances differ by about 1.6 Å or more, even at one volume. Its own record lists a doubt.", "r²SCAN+rVV10": 40.1, "PBEsol": 40.9, "LDA": 35.1}, {"member": "n = 1 in 8 formula units, Ti₆In₂O₁₅", "note": "The anatase cell is at the edge of what counts as that phase, since in the LDA its bonds or its shape have changed by more than the search itself allowed. The anatase cell ends in another form in PBEsol than in r²SCAN+rVV10 and the LDA, so their values are for different structures, in which some distances differ by about 1.8 Å or more, even at one volume. Its own record lists a doubt.", "r²SCAN+rVV10": 62.9, "PBEsol": 26.1, "LDA": 100.0}, {"member": "n = 2 in 8 formula units, Ti₄In₄O₁₄", "note": "As the cell repeats, its added In atoms form endless rows of sites under 4 Å apart. Its own record lists a doubt.", "r²SCAN+rVV10": 15.8, "PBEsol": 16.0, "LDA": 15.3}], "agreement": {"margin": 1.6, "all methods": {"on_each_member's_sign": {"agree": 6, "disagree": 0}, "on_each_pair's_order": {"agree": 9, "disagree": 4, "too_close_to_tell": 2}}, "PBEsol against r²SCAN+rVV10": {"on_each_member's_sign": {"agree": 6, "disagree": 0}, "on_each_pair's_order": {"agree": 10, "disagree": 3, "too_close_to_tell": 2}, "mean_difference": -3.43, "mean_absolute_difference_as_percent_of_the_mean_size": 17.9, "mean_absolute_difference_in_changes_between_members_as_percent_of_their_mean_size": 75.6}, "LDA against r²SCAN+rVV10": {"on_each_member's_sign": {"agree": 6, "disagree": 0}, "on_each_pair's_order": {"agree": 12, "disagree": 0, "too_close_to_tell": 3}, "mean_difference": 1.63, "mean_absolute_difference_as_percent_of_the_mean_size": 21.8, "mean_absolute_difference_in_changes_between_members_as_percent_of_their_mean_size": 85.2}}}, {"quantity": "the gap, in eV", "methods_and_checks": [{"for": ["n = 0"], "about": "DFT in VASP at 0 K, in small ordered cells, from structures that the learned potential PET-MAD proposed. Each functional has its own relaxations, but for the hybrids and any G₀W₀, which are on the r²SCAN+rVV10 structures. Of the checks against measurements that bear on such cells, HSE06 passed 1 and missed none, as the members' records say."}, {"for": ["n = 1 in 24 formula units, Ti₂₂In₂O₄₇", "n = 1 in 16 formula units, Ti₁₄In₂O₃₁", "n = 1 in 12 formula units, Ti₁₀In₂O₂₃", "n = 1 in 8 formula units, Ti₆In₂O₁₅", "n = 2 in 8 formula units, Ti₄In₄O₁₄"], "about": "DFT in VASP at 0 K, in small ordered cells, from structures that the learned potential PET-MAD proposed. Each functional has its own relaxations, but for the hybrids and any G₀W₀, which are on the r²SCAN+rVV10 structures. Of the checks against measurements that bear on such cells, HSE06 passed 1 and missed none, as the members' records say. A doped cell is one arrangement in one shape of cell, either of which can decide the sign of a change."}], "members": [{"member": "n = 0", "r²SCAN+rVV10": 2.55, "PBEsol": 2.14, "LDA": 2.11, "HSE06": 3.69, "dielectric-dependent hybrid": 3.5, "G₀W₀": 3.91}, {"member": "n = 1 in 24 formula units, Ti₂₂In₂O₄₇", "r²SCAN+rVV10": 2.68, "PBEsol": 2.28, "LDA": 2.26, "HSE06": 3.83, "dielectric-dependent hybrid": 3.72}, {"member": "n = 1 in 16 formula units, Ti₁₄In₂O₃₁", "r²SCAN+rVV10": 2.66, "PBEsol": 2.26, "LDA": 2.25, "HSE06": 3.81, "dielectric-dependent hybrid": 3.75}, {"member": "n = 1 in 12 formula units, Ti₁₀In₂O₂₃", "note": "The anatase cell ends in another form in PBEsol than in r²SCAN+rVV10 and the LDA, so their values are for different structures, in which some distances differ by about 1.6 Å or more, even at one volume. Its own record lists a doubt.", "r²SCAN+rVV10": 2.97, "PBEsol": 2.73, "LDA": 2.6, "HSE06": 4.13, "dielectric-dependent hybrid": 4.12}, {"member": "n = 1 in 8 formula units, Ti₆In₂O₁₅", "note": "The anatase cell is at the edge of what counts as that phase, since in the LDA its bonds or its shape have changed by more than the search itself allowed. The anatase cell ends in another form in PBEsol than in r²SCAN+rVV10 and the LDA, so their values are for different structures, in which some distances differ by about 1.8 Å or more, even at one volume. Its own record lists a doubt.", "r²SCAN+rVV10": 3.07, "PBEsol": 2.72, "LDA": 2.65, "HSE06": 4.28, "dielectric-dependent hybrid": 4.2}, {"member": "n = 2 in 8 formula units, Ti₄In₄O₁₄", "note": "As the cell repeats, its added In atoms form endless rows of sites under 4 Å apart. Its own record lists a doubt.", "r²SCAN+rVV10": 3.8, "PBEsol": 3.22, "LDA": 3.32, "HSE06": 4.92, "dielectric-dependent hybrid": 5.37}], "agreement": {"margin": 0.02, "all methods": {"on_each_member's_sign": {"agree": 6, "disagree": 0}, "on_each_pair's_order": {"agree": 13, "disagree": 0, "too_close_to_tell": 2}}, "PBEsol against r²SCAN+rVV10": {"on_each_member's_sign": {"agree": 6, "disagree": 0}, "on_each_pair's_order": {"agree": 13, "disagree": 0, "too_close_to_tell": 2}, "mean_difference": -0.397, "mean_absolute_difference_as_percent_of_the_mean_size": 13.4, "mean_absolute_difference_in_changes_between_members_as_percent_of_their_mean_size": 24.2}, "LDA against r²SCAN+rVV10": {"on_each_member's_sign": {"agree": 6, "disagree": 0}, "on_each_pair's_order": {"agree": 14, "disagree": 0, "too_close_to_tell": 1}, "mean_difference": -0.423, "mean_absolute_difference_as_percent_of_the_mean_size": 14.3, "mean_absolute_difference_in_changes_between_members_as_percent_of_their_mean_size": 8.2}, "HSE06 against r²SCAN+rVV10": {"on_each_member's_sign": {"agree": 6, "disagree": 0}, "on_each_pair's_order": {"agree": 14, "disagree": 0, "too_close_to_tell": 1}, "mean_difference": 1.16, "mean_absolute_difference_as_percent_of_the_mean_size": 39.1, "mean_absolute_difference_in_changes_between_members_as_percent_of_their_mean_size": 6.6}, "dielectric-dependent hybrid against r²SCAN+rVV10": {"on_each_member's_sign": {"agree": 6, "disagree": 0}, "on_each_pair's_order": {"agree": 14, "disagree": 0, "too_close_to_tell": 1}, "mean_difference": 1.16, "mean_absolute_difference_as_percent_of_the_mean_size": 39.1, "mean_absolute_difference_in_changes_between_members_as_percent_of_their_mean_size": 44.7}}}]}